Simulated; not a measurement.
{"formula": "CaCo3Ge2", "space_group": "P6/mmm", "property": "relaxed structure and formation energy", "method": {"name": "r²SCAN", "program": "dft", "known_error": "On magnetic metals in our tests, it missed measured formation enthalpies by 0.08 eV per atom and volumes by 2% on average. Its competing phases and elements may have used any of our builds. Put on one zero, their energies agreed within 0.13 meV per atom in nine of ten, but about one magnetic run in fifty ended in another state."}, "notes": ["A learned potential took the relaxation's first steps, and DFT finished it. No distortion of lower symmetry was looked for, except any that an order of spins or orbitals brings, so the crystal may be unstable against one.", "The hull is built from a list of measured and predicted phases of these elements, in the same method. Most of those were relaxed by a learned potential and then loosely by DFT, which in a few left the potential's cell as it was.", "In our tests the cohesive energies of 22 transition metals missed by 0.4 eV per atom on average, and a compound carries its elements' errors in proportion.", "The states at the Fermi level are averaged over about 0.1 eV.", "The formation energy is relative to fcc Ca, ferromagnetic fcc Co (lower in r²SCAN than its usual form) and diamond Ge.", "Our list of phases has no other structure of this formula, so none was compared.", "r²SCAN puts the magnetic metals Cr, Fe and Co too low in energy beside many of their compounds, so one that has been made can seem unstable, most of all where that element is among its competing phases. In our tests, the formation energies of CoSb, Co₂P, Zr₂Co, HfCo₂, FeGe, FeSi and Cr₃Si lay about 0.1 to 0.2 eV per atom above measured ones, but those of Pt's alloys with Cr or Fe (CrPt₃, FePt, FePt₃ and Fe₃Pt) lay about as far below.", "r²SCAN can give a metal moments that are too large, or that the real one lacks, and can choose the wrong order."], "structure": {"cell": {"a": 5.254, "c": 3.703}, "sites": [["Ca", "1a", 0, 0, 0], ["Co", "3g", 0.5, 0, 0.5], ["Ge", "2c", "1/3", "2/3", 0]], "relaxed_in": "r²SCAN", "before_relaxation": {"source": "a calculated one from the Alexandria database", "space_group": "P6/mmm", "cell": {"a": 5.35, "c": 3.611}, "sites": [["Ca", "1a", 0, 0, 0], ["Co", "3g", 0.5, 0, 0.5], ["Ge", "2c", "1/3", "2/3", 0]]}}, "values": {"formation_energy_eV_per_atom": -0.192, "energy_above_hull_meV_per_atom": 140, "cohesive_energy_eV_per_atom": 4.2, "band_gap_eV": 0.0, "states_at_fermi_level_per_eV_per_atom": 0.42, "unenhanced_sommerfeld_coefficient_mJ_per_K2_per_mol_of_atoms": 0.99, "density_g_per_cm3": 6.79, "volume_Å3_per_atom": 14.75, "magnetic_order": "antiferromagnetic", "kind_of_order_is_decided_in_this_method": true, "net_moment_μB_per_formula_unit": 0.0, "dimensions_of_bonding": 3, "is_polar": false, "nearest_neighbours_Å": {"Co–Ge": 2.39, "Ca–Ge": 3.03}, "neighbours": {"Ca": "6 Ge at 3.03 Å, 12 Co at 3.21 Å and 2 Ca at 3.70 Å", "Co": "4 Ge at 2.39 Å, 4 Co at 2.63 Å and 4 Ca at 3.21 Å", "Ge": "6 Co at 2.39 Å, 3 Ca at 3.03 Å and 3 Ge at 3.03 Å"}, "lowest_mixture_of_other_formulas": [{"formula": "CaCo2Ge2", "space_group": "I4/mmm", "share_of_atoms": 0.833, "formation_energy_eV_per_atom": -0.398, "structure_is_from": "the Materials Project"}, {"formula": "Co", "share_of_atoms": 0.167}], "energy_above_that_mixture_meV_per_atom": 140}, "run_times": {"relaxation_and_ground_state": ["The learned potential PET-OMat, first guess at the structure, which DFT may not use (6 atoms): 12 s on 4 vCPUs (Intel Xeon).", "r²SCAN single point, 11 runs: from 8 s (6 atoms, 490 k-points, light settings) to 54 s (12 atoms, 240 k-points, spin-polarised, light settings) on 4 vCPUs (Intel Xeon), summing to 4.5 min.", "r²SCAN single point, 2 runs (12 atoms, spin-polarised): 12 s (700 k-points) and 37 s (245 k-points, light settings) on 16 vCPUs (Intel Xeon).", "r²SCAN relaxation, 3 runs (6 atoms, 490 k-points): from 17 s (6 steps) to 30 s (spin-polarised, 8 steps) on 4 vCPUs (Intel Xeon), summing to 68 s.", "r²SCAN relaxation, 4 runs (spin-polarised): from 15 s (6 atoms, 1,400 k-points, 4 steps) to 29 s (12 atoms, 210 k-points, 5 steps) on 16 vCPUs (Intel Xeon), summing to 86 s.", "r²SCAN single point with band energies (12 atoms, 700 k-points, bands at 129 k-points, spin-polarised): 29 s on 16 vCPUs (Intel Xeon).", "Together these used 67 vCPU-minutes."]}}